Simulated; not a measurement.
{"formula": "V4Ru5Ga", "space_group": "P4/mmm", "property": "orbital make-up of the electronic states", "method": {"name": "r²SCAN, with Löwdin's projections of the states", "program": "our DFT code", "known_error": "In our tests on 61 crystals, our DFT code and VASP agreed within 0.05 eV on a centre and 1 point on a share nine times in ten, but another choice of orbitals often changes a share by 10 to 60% of itself, and typically moves a centre by 0.1 eV, or by 0.3 for an early metal's d and 0.7 for a metal's p."}, "notes": ["Our DFT code projects the states on free atoms' orbitals, made orthogonal by Löwdin's method, and our own script averages over energy, so counts and shares are approximate.", "A shell's centre is the mean energy of the middle 80% of its filled states, over all its element's atoms, and its marks are the means around their 10% and 90% points. Its count includes its share of the bonds, so a formally empty shell has one too.", "Energies are from the Fermi level, and states are counted down to −12 eV, or −17 for V 3d, Ga 4s and Ga 4p. A shell may have gaps between its marks, so its centre is a mean and needn't be a level. Weight in a distant band can pull a mark far out, and the centre too.", "Densities of states are of both spins, and are converged to about 5%, except beside narrow peaks and in dips. Those at the Fermi level are averaged over about 0.1 eV, so beside a steep edge they take in its tail.", "The rest of the states lies in shells that aren't named, such as most elements' outer s, or in no orbital, as between the atoms. Most metals' empty p shells aren't projected on, so their neighbours' counts and shares take in part of that weight.", "The remaining notes are on the crystal's structure and ground state.", "r²SCAN can give a metal moments that are too large, or that the real one lacks, and can choose the wrong order."], "caution": "The crystal's structure or ground state is in some doubt; see the notes after the results.", "values": {"filled_shells": {"V 3d": {"electrons_per_atom": 3.8, "centre_eV": -2.85, "lower_mark_eV": -5.0, "upper_mark_eV": -0.4}, "Ru 4d": {"electrons_per_atom": 7.3, "centre_eV": -3.46, "lower_mark_eV": -5.3, "upper_mark_eV": -1.6}, "Ga 4s": {"electrons_per_atom": 1.0, "centre_eV": -8.01, "lower_mark_eV": -10.2, "upper_mark_eV": -3.6}, "Ga 4p": {"electrons_per_atom": 2.2, "centre_eV": -4.4, "lower_mark_eV": -8.0, "upper_mark_eV": -1.5}}, "states_at_the_fermi_level_per_eV_per_atom": 0.81, "mean_states_per_eV_per_atom_in_ranges_from_the_fermi_level": {"−1.5 to 0 eV": 0.5, "−0.3 to 0 eV": 0.68, "0 to 0.3 eV": 1.01, "0 to 1.5 eV": 1.64}, "shares_at_the_fermi_level_percent": {"V 3d": 66, "Ru 4d": 30, "Ga 4p": 1, "the rest": 3}, "states_at_the_fermi_level_per_eV_per_atom_of_its_element": {"V 3d": 1.33, "Ru 4d": 0.48, "Ga 4s": 0.011, "Ga 4p": 0.062}}, "structure": {"cell": {"a": 2.993, "c": 14.966}, "sites": [["V", "2g", 0, 0, 0.1007], ["V", "2g", 0, 0, 0.3028], ["Ru", "1c", 0.5, 0.5, 0], ["Ru", "2h", 0.5, 0.5, 0.1972], ["Ru", "2h", 0.5, 0.5, 0.3969], ["Ga", "1b", 0, 0, 0.5]], "relaxed_in": "r²SCAN", "starting_structure": "a calculated one from the Alexandria database"}, "ground_state": {"method": "r²SCAN", "program": "our DFT code", "energy_above_hull_meV_per_atom": 35, "magnetic_order": "ferromagnetic", "kind_of_order_is_decided_in_this_method": false}, "notes_on_the_results": {"notes": ["Within 1.5 eV of the Fermi level the density of states, per eV and atom and averaged over about 0.1 eV, is highest (2.23) at +0.75 eV. Within 1.5 eV of the Fermi level it is lowest (0.25) at −0.80 eV.", "The remaining notes are on the crystal's structure and ground state.", "The magnetic order is undecided, since the lowest states are too close to rank with confidence."]}, "run_times": {"this_property": ["Our DFT code, r²SCAN single point with density of states (10 atoms, 432 k-points, 2,420-point k-mesh for the density of states, spin-polarised): 46 s on 16 vCPUs (AMD EPYC)."]}}